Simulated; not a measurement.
{"formula": "K6Fe3Br14", "space_group": "P1", "property": "refractive index and optical absorption", "method": {"name": "r²SCAN+U+rVV10 by independent particles, moved to HSE06's gap, without excitons, local fields, phonons or spin–orbit coupling", "program": "dft", "known_error": "We have no test on magnets, and in our tests on 54 other crystals with direct gaps over 1.2 eV, it missed the refractive index measured below the gap by 3% on average."}, "notes": ["In a magnet one shift for all transitions is crude, and those within an ion's own shell, which colour many such crystals, are missing.", "The onsets share the error of HSE06's gap. In our tests on 44 magnetic insulators of 3d metals, HSE06 missed the measured gap, mostly an edge of absorption, by 0.7 eV on average, and was usually too wide.", "Coordinates of k are in the reciprocal axes of the conventional cell.", "The remaining notes are on the crystal's structure and ground state.", "The crystal's structure is within 0.1 Å of space group P3.", "In our tests on five chlorides and bromides, the gap in r²SCAN with a U was up to 1.5 eV too narrow.", "r²SCAN+U+rVV10 can choose the wrong magnetic order, or give one to a crystal that really has none.", "With a U, an order of the d orbitals can distort a crystal far more than it really does."], "caution": "The crystal's structure or ground state is in some doubt; see the notes after the results.", "structure": {"cell": {"a": 6.586, "b": 11.348, "c": 11.359, "alpha": 119.87, "beta": 90.1, "gamma": 90.17}, "sites": [["K", "1a", 0, 0, 0], ["K", "1a", 0.0001, 0.0752, 0.5984], ["K", "1a", 0.0149, 0.6, 0.5239], ["K", "1a", 0.5418, 0.3633, 0.1518], ["K", "1a", 0.5418, 0.4453, 0.7347], ["K", "1a", 0.5419, 0.8636, 0.2363], ["Fe", "1a", 0.1079, 0.5582, 0.0402], ["Fe", "1a", 0.2337, 0.2236, 0.3735], ["Fe", "1a", 0.5887, 0.8915, 0.707], ["Br", "1a", 0.0127, 0.0067, 0.2884], ["Br", "1a", 0.0149, 0.3099, 0.2424], ["Br", "1a", 0.0154, 0.3559, 0.59], ["Br", "1a", 0.2182, 0.897, 0.7111], ["Br", "1a", 0.2278, 0.335, 0.9066], ["Br", "1a", 0.2311, 0.6464, 0.2632], ["Br", "1a", 0.232, 0.6924, 0.9512], ["Br", "1a", 0.452, 0.0913, 0.1579], ["Br", "1a", 0.4521, 0.1397, 0.5066], ["Br", "1a", 0.4568, 0.438, 0.4564], ["Br", "1a", 0.7103, 0.1282, 0.8496], ["Br", "1a", 0.715, 0.7946, 0.4717], ["Br", "1a", 0.7166, 0.7459, 0.7957], ["Br", "1a", 0.7478, 0.559, 0.0407]], "relaxed_in": "r²SCAN+U+rVV10 (U = 2.5 eV on Fe)", "starting_structure": "a calculated one from the Alexandria database"}, "values": {"refractive_index_at_long_wavelengths": 1.82, "electronic_permittivity": 3.3, "refractive_index_at_589_nm": 1.92, "refractive_index_at_589_nm_by_polarisation": {"at 3° from a": 1.9, "at 51° from b": 1.93, "at 21° from c": 1.93}, "birefringence_at_long_wavelengths": 0.013, "birefringence_at_589_nm": 0.023, "abbe_number": null, "onset_of_direct_absorption_at_1_per_μm_eV": 2.47, "onset_above_band_gap_eV": 1.04, "onset_of_direct_absorption_at_10_per_μm_eV": 3.07, "direct_absorption_at_589_nm_per_μm": 0, "efficiency_of_an_ideal_solar_cell_0.5_μm_thick_by_direct_absorption_percent": 6.1}, "ground_state": {"method": "r²SCAN+U+rVV10", "program": "dft", "energy_above_hull_meV_per_atom": 7, "magnetic_order": "ferrimagnetic", "kind_of_order_is_decided_in_this_method": false}, "notes_on_the_results": {"notes": ["Every transition is moved up by 0.82 eV, which makes the least direct gap 2.45 eV, as in HSE06. The band gap in HSE06 is 1.42 eV, and without a phonon or the flip of a spin nothing is absorbed between the two.", "The transition across r²SCAN+U+rVV10's least direct gap, at a point near k = (0, 0.3, 0), is weak: its Kane energy 2|p|²/m is 0.03 eV, as a mean over polarisations. The first transition at that point whose mean Kane energy is 1 eV or more lies 2.59 eV higher.", "The polarisations' onsets lie close together: their spread, from where one reaches 1 per μm to where all do, is 0.05 eV.", "Up to 9 eV, the mean ε₂, smoothed by 0.1 eV, has peaks of 1.7 at 3.6 eV, 1.6 at 5.0 eV and 1.5 at 6.4 eV.", "The mean index rises by 0.1417 from 656 to 486 nm, for an Abbe number of 6.5, which doesn't count, since the crystal absorbs at or near those wavelengths.", "Sunlight (AM1.5G) offers 32.0 mA/cm² above the band gap of 1.42 eV, of which a film 500 nm thick on a mirror, with no reflection at its front, absorbs 6.1 by direct transitions. With only the radiative loss of a perfect absorber with that gap, a film's efficiency would be 6.1%.", "The remaining notes are on the crystal's structure and ground state.", "The crystal's relaxation began in space group P3 with 23 atoms in the primitive cell, and didn't keep that symmetry.", "The magnetic order is undecided, since the lowest states are too close to rank with confidence."]}, "run_times": {"this_property": ["HSE06 single point with band energies (23 atoms, 12 k-points, bands at 6 k-points, spin-polarised): 2.2 min on 32 vCPUs (Intel Xeon).", "r²SCAN+U+rVV10 single point with independent-particle optics (23 atoms, 80 k-points, 40-point k-mesh for the optics, 245 bands, k·p interpolation between the k-points, spin-polarised): 8.1 min on 16 vCPUs (Intel Xeon).", "r²SCAN+U+rVV10 single point with independent-particle optics (23 atoms, 80 k-points, 1 k-point for the optics, 60 empty bands, spin-polarised): 10 min on 16 vCPUs (Intel Xeon).", "Together these used 6.1 vCPU-hours."]}}